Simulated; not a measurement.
{"formula": "Sr2ZnSbP", "space_group": "Cmc2_1", "property": "electronic permittivity and Born charges", "method": {"name": "HSE06 perturbation theory, with the ions held, on the structure from r²SCAN+rVV10", "program": "dft", "known_error": "In our tests of HSE06 on 19 crystals without moments, the electronic permittivity was typically 2% from the measured one, and at worst 35% too low."}, "notes": ["The indices and the reflectance, at normal incidence, hold well below the gap and above the vibrations, and the polarisability is by Clausius and Mossotti's relation. A single permittivity is a mean over directions, and the single index and the reflectance follow from the mean electronic permittivity. The principal indices are listed lowest first, and the birefringence is their spread.", "Tensors have x along a and y in the plane of a and b, and a Born tensor is that of the atom at its site's listed position, with a row for each direction of the field. An element's sites are numbered in the structure's order.", "The structure's stability wasn't tested in HSE06.", "The values leave out spin–orbit coupling."], "caution": "Some of these results are doubtful; see the notes after them.", "structure": {"cell": {"a": 4.351, "b": 18.385, "c": 7.192}, "sites": [["Sr", "4a", 0, 0.0115, 0], ["Sr", "4a", 0, 0.1925, 0.2413], ["Zn", "4a", 0, 0.3741, 0.0696], ["Sb", "4a", 0, 0.1657, 0.7455], ["P", "4a", 0, 0.4282, 0.7765]], "relaxed_in": "r²SCAN+rVV10", "starting_structure": "a calculated one, made by putting other elements into a structure from the Materials Project or the Crystallography Open Database and relaxing it with the learned potential PET-OMat"}, "values": {"electronic_permittivity": 8.34, "refractive_index": 2.89, "principal_refractive_indices": [2.775, 2.826, 3.054], "birefringence": 0.279, "reflectance_below_the_gap": 0.236, "electronic_polarisability_Å3_per_formula_unit": 24.4, "electronic_permittivity_tensor": [[9.33, 0, 0], [0, 7.7, 0], [0, 0, 7.99]], "born_charges_e": [{"site": "Sr1", "mean": 2.31, "tensor": [[2.26, 0, 0], [0, 2.52, 0.29], [0, 0.07, 2.15]]}, {"site": "Sr2", "mean": 2.36, "tensor": [[2.19, 0, 0], [0, 2.59, -0.23], [0, -0.67, 2.32]]}, {"site": "Zn", "mean": 1.42, "tensor": [[2.22, 0, 0], [0, 0.55, -0.7], [0, -0.51, 1.5]]}, {"site": "Sb", "mean": -2.77, "tensor": [[-3.18, 0, 0], [0, -2.6, -0.24], [0, -0.1, -2.53]]}, {"site": "P", "mean": -3.32, "tensor": [[-3.48, 0, 0], [0, -3.06, 0.59], [0, 0.31, -3.43]]}]}, "ground_state": {"method": "r²SCAN+rVV10", "program": "dft", "energy_above_hull_meV_per_atom": 0, "magnetic_order": "none"}, "notes_on_the_results": {"notes": ["Where the gap without exact exchange is narrow or closed, as it is here, HSE06's electronic permittivity can be far off.", "The remaining notes are on the crystal's structure and ground state.", "In r²SCAN+rVV10, a gap as narrow as this crystal's is often half the real one, or less."]}, "run_times": {"this_property": ["HSE06 single point (10 atoms, 36 k-points): 37 s on 16 vCPUs (Intel Xeon).", "HSE06 DFPT permittivity and Born charges with their ground state (10 atoms, 36 k-points, 672-point k-mesh for the field's response in a reduced basis, 1,440-point k-mesh for the sum of the electric susceptibility, 12-point k-mesh for the exact exchange in that response): 44 min on 32 vCPUs (Intel Xeon).", "Together these used 24 vCPU-hours."]}}